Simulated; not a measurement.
{"material": "Zr₂Ag on InAs(001)", "family": "metallic compounds on III–V and II–VI semiconductors", "design": {"semiconductor": "InAs", "face": "(001)", "contact": "Zr2Ag"}, "name": "Zr₂Ag on InAs(001)", "semiconductor": "InAs", "semiconductor_face": "(001)", "contact": "Zr2Ag", "contact_structure": "relaxed from COD 1509570", "contact_space_group": "I4/mmm", "spin": "none, so any magnetic order is left out", "terminating_element": null, "segregated_element": null, "method": "Periodic cells of alternating semiconductor and contact, each with two interfaces and its own orientation of the contact, which takes the strain. The learned potential PET-MAD chose each cell's endings and arrangement. Our DFT code then relaxed all but the semiconductor's middle in r²SCAN (PAW, 480 eV). A barrier joins r²SCAN's Fermi level to the bulk's HSE06 band edges through the electrostatic potential in that middle, with spin–orbit coupling in the valence edge. It and the interface energy are means of the cell's two interfaces. The interface energy is against the bulk semiconductor and the strained contact, whose strain energy is the learned potential's, at the chemical potentials given, which are in the middle of any range that is left free, and against the pure element for any added atoms. That with no reservoir has each cell at the potentials that favour it least, of those that the two crystals allow. A relaxation has settled once its forces are under 0.12 eV/Å and the next step promises under 0.03 eV, or once they are under 0.35 eV/Å and two steps have gained under 0.03 eV.", "check_against_measurements": {"summary": "This method failed its comparison with measurements on such contacts. Against 47 published barriers of cleanly laid contacts on III–V crystals, nearly all pure metals and two on an antimony-covered face, it was 0.30 eV off (root mean square), and 0.19 eV too low on average. The difference between two contacts on one crystal was 0.22 eV off, which is worse than the 0.17 eV of predicting none, though the difference between two semiconductors under one metal did beat that. These compounds, the ordered alloys and interface energies are unchecked. So these values are this method's, and aren't known to be a real contact's.", "properties": {}}, "notes": ["arsenic's chemical potential is against its layers as r²SCAN relaxed them, which lie much further apart than in grey arsenic", "every interface is clean and at 0 K; the search lets the outer 3 to 4 Å of each crystal mix, which for a reactive metal can take up most or all of the contact, as that may be only 11 Å thick", "the search is short and can miss the lowest arrangement, and the barriers have no image lowering or band bending", "the k-mesh is shifted to leave out the zone's centre, so states at a band's very edge aren't sampled; a negative barrier means that the Fermi level lies in the band, and its size is rough", "VASP supplied the band edges' small steps from the k-mesh to the true extrema, and the spin–orbit shift"], "caution": "Some of these results are doubtful; see the notes after them.", "electron_barrier_eV": -0.45, "hole_barrier_eV": 0.7, "hse06_band_gap_eV": 0.25, "interface_energy_J_per_m2": -0.81, "interface_energy_with_no_reservoir_J_per_m2": -0.44, "values_are": "means over the cells", "cells_without_a_result": 0, "barrier_standard_error_eV": 0.08, "barrier_standard_error_is": "from these cells' scatter", "chemical_potentials_against_the_elements_eV": {"In": -0.39, "As": -0.39, "Zr": -0.08, "Ag": -0.16}, "cells": [{"contact_face": "(001)", "contact_strains_percent": [-1.2, -1.2], "area_angstrom2": 93.3, "formula": "Ag18As42In35Zr53", "electron_barrier_eV": -0.41, "hole_barrier_eV": 0.66, "interface_energy_J_per_m2": -0.89, "rough_electron_barriers_at_the_semiconductors_upper_and_lower_faces_from_the_field_in_its_middle_eV": [-0.56, -0.25], "depth_of_the_deepest_atom_whose_bonding_differs_from_the_bulks_angstrom": 4.6, "k_mesh": [4, 4, 1], "largest_force_eV_per_angstrom": 0.109, "relaxation_settled": true, "thickest_mixed_layer_angstrom": 2.7, "contact_atoms": 71, "contact_atoms_over_3.6_angstrom_from_the_semiconductors": 33, "structure_from_the_learned_potential": {"lattice_angstrom": [[4.319, 8.638, 0.0], [-8.638, 4.319, 0.0], [2.317, -4.243, 38.406]], "species": ["Zr", "Zr", "Zr", "Zr", "Zr", "Zr", "Zr", "Zr", "Zr", "As", "As", "Zr", "Zr", "Zr", "Zr", "Zr", "Zr", "Zr", "As", "As", "As", "As", "In", "Zr", "In", "In", "In", "In", "As", "As", "As", "As", "As", "In", "In", "In", "In", "In", "As", "As", "As", "As", "As", "In", "In", "In", "In", "In", "As", "As", "As", "As", "As", "In", "In", "In", "In", "In", "As", "As", "As", "As", "As", "In", "In", "In", "In", "In", "As", "As", "As", "As", "As", "In", "In", "In", "In", "In", "As", "As", "As", "As", "As", "In", "In", "In", "In", "In", "As", "Zr", "As", "Zr", "Zr", "Zr", "Zr", "Zr", "Zr", "Zr", "Zr", "As", "As", "As", "As", "Zr", "Zr", "Zr", "Zr", "Zr", "Zr", "Zr", "Zr", "Zr", "Ag", "Ag", "Ag", "Ag", "Ag", "Ag", "Ag", "Ag", "Ag", "Zr", "Zr", "Zr", "Zr", "Zr", "Zr", "Zr", "Zr", "Zr", "Zr", "Zr", "Zr", "Zr", "Zr", "Zr", "Zr", "Zr", "Zr", "Ag", "Ag", "Ag", "Ag", "Ag", "Ag", "Ag", "Ag", "Ag"], "cartesian_positions_angstrom": [[0.371, 5.739, -13.747], [-3.882, 4.454, -13.681], [-0.989, 2.956, -13.698], [1.834, 8.767, -13.655], [-2.536, 7.208, -13.682], [-0.963, 10.119, -13.607], [-3.839, 11.645, -13.328], [-6.734, 5.835, -13.348], [-5.26, 8.724, -13.359], [-3.125, 2.357, -12.05], [-0.418, 7.728, -12.064], [1.046, 3.773, -11.397], [2.275, 6.736, -11.405], [-1.834, 4.858, -11.398], [-5.637, 3.564, -11.317], [-4.483, 6.508, -11.235], [-2.715, 9.248, -11.206], [-0.775, 1.037, -11.129], [-3.822, 11.627, -10.532], [-6.859, 5.796, -10.442], [-5.3, 8.858, -10.394], [1.677, 8.494, -9.414], [-0.524, 10.101, -9.195], [-0.632, 7.06, -9.351], [-3.69, 4.568, -8.708], [-0.606, 4.107, -8.64], [-3.434, 8.524, -8.283], [3.96, 8.5, -8.044], [0.016, 11.212, -6.87], [-4.296, 6.479, -6.924], [-4.303, 10.605, -6.823], [-0.006, 2.188, -6.91], [-0.028, 6.367, -6.921], [2.16, 6.478, -5.344], [-2.16, 2.16, -5.344], [-2.16, 6.478, -5.344], [-2.16, 10.797, -5.344], [-6.478, 6.478, -5.344], [2.16, 8.638, -3.818], [-2.16, 4.319, -3.818], [-2.16, 8.638, -3.818], [-6.478, 4.319, -3.818], [2.16, 4.319, -3.818], [-4.319, 8.638, -2.29], [0.0, 0.0, -2.29], [0.0, 4.319, -2.29], [0.0, 8.638, -2.29], [-4.319, 4.319, -2.29], [-4.319, 10.797, -0.764], [0.0, 2.16, -0.764], [0.0, 6.478, -0.764], [-4.319, 2.16, -0.764], [-4.319, 6.478, -0.764], [-2.16, 6.478, 0.764], [-2.16, 10.797, 0.764], [-6.478, 6.478, 0.764], [2.16, 6.478, 0.764], [-2.16, 2.16, 0.764], [-2.16, 8.638, 2.29], [-6.478, 4.319, 2.29], [2.16, 4.319, 2.29], [2.16, 8.638, 2.29], [-2.16, 4.319, 2.29], [0.0, 4.319, 3.818], [0.0, 8.638, 3.818], [-4.319, 4.319, 3.818], [-4.319, 8.638, 3.818], [4.319, 8.638, 3.818], [0.0, 6.478, 5.344], [-4.319, 2.16, 5.344], [-4.319, 6.478, 5.344], [-4.319, 10.797, 5.344], [0.0, 2.16, 5.344], [-6.513, 6.422, 6.792], [2.192, 6.444, 6.878], [-2.186, 2.16, 6.876], [-2.139, 6.465, 6.808], [-2.162, 10.84, 6.968], [-6.259, 8.53, 8.369], [2.284, 8.629, 8.421], [-6.293, 4.448, 8.491], [-1.858, 8.578, 8.55], [-2.403, 4.416, 8.753], [-3.986, 7.05, 9.151], [0.223, 4.309, 9.862], [-8.445, 4.724, 10.006], [0.399, 7.779, 10.168], [-2.427, 2.145, 10.474], [-1.389, 10.912, 10.642], [-4.711, 4.629, 10.921], [-5.114, 10.641, 11.078], [-5.825, 7.874, 11.254], [-2.761, 8.826, 11.325], [-1.816, 5.739, 11.319], [1.194, 5.974, 12.616], [-0.169, 2.87, 12.545], [-3.05, 11.712, 12.648], [2.74, 8.653, 12.689], [-0.041, 10.083, 12.78], [-6.258, 5.745, 12.914], [-2.942, 4.052, 13.022], [-1.27, 7.52, 13.234], [-4.581, 9.104, 13.378], [-3.776, 6.567, 14.174], [-0.928, 5.125, 14.686], [-6.71, 7.982, 14.668], [-5.164, 3.803, 14.704], [-2.291, 9.56, 14.839], [-8.122, 5.156, 14.881], [-2.218, 2.206, 14.932], [0.697, 8.043, 15.037], [-5.214, 11.057, 15.095], [-2.92, 11.748, 16.84], [-0.16, 10.348, 16.781], [2.831, 8.859, 17.037], [-4.493, 8.598, 16.698], [-1.761, 7.255, 16.695], [1.259, 5.715, 16.788], [-5.806, 5.948, 16.691], [-3.095, 4.581, 16.679], [-0.075, 3.035, 16.839], [-5.155, 3.796, 18.798], [-2.32, 2.397, 18.741], [-7.97, 5.219, 18.845], [-2.322, 9.487, 18.695], [0.523, 8.038, 18.641], [-5.154, 10.877, 18.76], [-3.763, 6.619, 18.799], [-0.895, 5.189, 18.732], [-6.586, 8.041, 18.86], [-2.966, 11.616, 20.895], [-0.142, 10.187, 20.81], [2.678, 8.792, 20.774], [-4.39, 8.767, 20.946], [-1.569, 7.355, 20.854], [1.248, 5.95, 20.85], [-5.827, 5.888, 20.998], [-2.999, 4.501, 20.922], [-0.188, 3.07, 20.898], [-5.228, 10.987, 22.73], [-2.162, 9.444, 22.93], [0.534, 8.092, 22.921], [-6.651, 8.111, 22.749], [-3.599, 6.62, 23.003], [-0.881, 5.278, 22.929], [-8.134, 5.164, 22.69], [-5.037, 3.636, 22.893], [-2.395, 2.311, 22.822]]}, "structure_relaxed_in_r2scan": {"lattice_angstrom": [[4.319, 8.638, 0.0], [-8.638, 4.319, 0.0], [2.339, -4.293, 38.43]], "species": ["Zr", "Zr", "Zr", "Zr", "Zr", "Zr", "Zr", "Zr", "Zr", "As", "As", "Zr", "Zr", "Zr", "Zr", "Zr", "Zr", "Zr", "As", "As", "As", "As", "In", "Zr", "In", "In", "In", "In", "As", "As", "As", "As", "As", "In", "In", "In", "In", "In", "As", "As", "As", "As", "As", "In", "In", "In", "In", "In", "As", "As", "As", "As", "As", "In", "In", "In", "In", "In", "As", "As", "As", "As", "As", "In", "In", "In", "In", "In", "As", "As", "As", "As", "As", "In", "In", "In", "In", "In", "As", "As", "As", "As", "As", "In", "In", "In", "In", "In", "As", "Zr", "As", "Zr", "Zr", "Zr", "Zr", "Zr", "Zr", "Zr", "Zr", "As", "As", "As", "As", "Zr", "Zr", "Zr", "Zr", "Zr", "Zr", "Zr", "Zr", "Zr", "Ag", "Ag", "Ag", "Ag", "Ag", "Ag", "Ag", "Ag", "Ag", "Zr", "Zr", "Zr", "Zr", "Zr", "Zr", "Zr", "Zr", "Zr", "Zr", "Zr", "Zr", "Zr", "Zr", "Zr", "Zr", "Zr", "Zr", "Ag", "Ag", "Ag", "Ag", "Ag", "Ag", "Ag", "Ag", "Ag"], "cartesian_positions_angstrom": [[0.386, 5.777, -13.76], [-3.945, 4.494, -13.665], [-0.96, 2.996, -13.723], [1.846, 8.808, -13.714], [-2.549, 7.239, -13.619], [-0.996, 10.154, -13.618], [-3.83, 11.699, -13.349], [-6.749, 5.878, -13.32], [-5.276, 8.763, -13.346], [-3.135, 2.351, -12.08], [-0.378, 7.764, -12.047], [1.003, 3.803, -11.34], [2.245, 6.815, -11.386], [-1.893, 4.811, -11.378], [-5.581, 3.566, -11.237], [-4.467, 6.533, -11.142], [-2.633, 9.261, -11.154], [-0.845, 1.127, -11.058], [-3.827, 11.657, -10.571], [-6.871, 5.822, -10.437], [-5.299, 8.927, -10.423], [1.683, 8.499, -9.364], [-0.496, 10.096, -9.123], [-0.639, 7.021, -9.394], [-3.675, 4.555, -8.693], [-0.629, 4.064, -8.645], [-3.416, 8.494, -8.304], [4.003, 8.482, -8.062], [0.019, 11.216, -6.828], [-4.302, 6.468, -6.909], [-4.293, 10.57, -6.827], [-0.002, 2.171, -6.888], [-0.039, 6.383, -6.921], [2.16, 6.478, -5.344], [-2.16, 2.16, -5.344], [-2.16, 6.478, -5.344], [-2.16, 10.797, -5.344], [-6.478, 6.478, -5.344], [2.16, 8.638, -3.818], [-2.16, 4.319, -3.818], [-2.16, 8.638, -3.818], [-6.478, 4.319, -3.818], [2.16, 4.319, -3.818], [-4.319, 8.638, -2.29], [0.0, 0.0, -2.29], [0.0, 4.319, -2.29], [0.0, 8.638, -2.29], [-4.319, 4.319, -2.29], [-4.319, 10.797, -0.764], [0.0, 2.16, -0.764], [0.0, 6.478, -0.764], [-4.319, 2.16, -0.764], [-4.319, 6.478, -0.764], [-2.16, 6.478, 0.764], [-2.16, 10.797, 0.764], [-6.478, 6.478, 0.764], [2.16, 6.478, 0.764], [-2.16, 2.16, 0.764], [-2.16, 8.638, 2.29], [-6.478, 4.319, 2.29], [2.16, 4.319, 2.29], [2.16, 8.638, 2.29], [-2.16, 4.319, 2.29], [0.0, 4.319, 3.818], [0.0, 8.638, 3.818], [-4.319, 4.319, 3.818], [-4.319, 8.638, 3.818], [4.319, 8.638, 3.818], [0.0, 6.478, 5.344], [-4.319, 2.16, 5.344], [-4.319, 6.478, 5.344], [-4.319, 10.797, 5.344], [0.0, 2.16, 5.344], [-6.512, 6.483, 6.807], [2.195, 6.522, 6.911], [-2.185, 2.117, 6.904], [-2.135, 6.482, 6.826], [-2.171, 10.889, 6.995], [-6.26, 8.589, 8.356], [2.352, 8.655, 8.53], [-6.246, 4.51, 8.497], [-1.938, 8.605, 8.516], [-2.334, 4.376, 8.706], [-3.986, 6.953, 9.193], [0.194, 4.126, 9.803], [-8.31, 5.054, 10.13], [0.32, 7.836, 10.208], [-2.528, 2.152, 10.543], [-1.311, 10.835, 10.598], [-4.706, 4.578, 10.954], [-5.106, 10.571, 11.045], [-5.864, 7.875, 11.198], [-2.733, 8.772, 11.314], [-1.799, 5.67, 11.312], [1.159, 6.013, 12.602], [-0.215, 2.831, 12.498], [-3.074, 11.688, 12.576], [2.71, 8.626, 12.691], [-0.055, 10.011, 12.836], [-6.294, 5.729, 12.844], [-2.948, 4.001, 13.077], [-1.273, 7.455, 13.254], [-4.615, 9.134, 13.337], [-3.831, 6.552, 14.047], [-0.935, 5.094, 14.733], [-6.726, 7.955, 14.614], [-5.211, 3.806, 14.667], [-2.34, 9.521, 14.833], [-8.158, 5.115, 14.851], [-2.22, 2.161, 15.007], [0.7, 8.023, 15.095], [-5.233, 11.038, 15.126], [-2.892, 11.753, 16.821], [-0.241, 10.405, 16.746], [2.928, 8.848, 17.096], [-4.517, 8.538, 16.659], [-1.852, 7.225, 16.652], [1.287, 5.606, 16.779], [-5.826, 5.933, 16.668], [-3.162, 4.592, 16.662], [-0.01, 2.996, 16.848], [-5.164, 3.798, 18.838], [-2.324, 2.386, 18.685], [-7.928, 5.209, 18.854], [-2.343, 9.471, 18.69], [0.528, 8.028, 18.559], [-5.14, 10.846, 18.734], [-3.779, 6.617, 18.854], [-0.903, 5.183, 18.7], [-6.556, 8.021, 18.888], [-2.987, 11.615, 20.934], [-0.125, 10.17, 20.79], [2.694, 8.781, 20.737], [-4.396, 8.787, 21.005], [-1.545, 7.348, 20.843], [1.258, 5.954, 20.838], [-5.848, 5.881, 21.086], [-2.976, 4.468, 20.932], [-0.189, 3.053, 20.889], [-5.265, 11.027, 22.765], [-2.095, 9.428, 22.934], [0.549, 8.09, 22.9], [-6.705, 8.117, 22.774], [-3.535, 6.593, 23.002], [-0.87, 5.258, 22.958], [-8.194, 5.169, 22.754], [-4.999, 3.585, 22.906], [-2.376, 2.278, 22.854]]}}, {"contact_face": "(001)", "contact_strains_percent": [4.8, 4.8], "area_angstrom2": 93.3, "formula": "Ag16As48In40Zr48", "electron_barrier_eV": -0.51, "hole_barrier_eV": 0.76, "interface_energy_J_per_m2": -0.65, "k_mesh": [4, 4, 1], "largest_force_eV_per_angstrom": 0.033, "relaxation_settled": true, "thickest_mixed_layer_angstrom": 0.0, "contact_atoms": 64, "contact_atoms_over_3.6_angstrom_from_the_semiconductors": 35, "structure_from_the_learned_potential": {"lattice_angstrom": [[4.319, 8.638, 0.0], [-8.638, 4.319, 0.0], [-2.219, -1.772, 40.603]], "species": ["Zr", "Zr", "Zr", "Zr", "Zr", "Zr", "Zr", "Zr", "Zr", "Zr", "Zr", "Zr", "Zr", "Zr", "Zr", "Zr", "As", "As", "As", "As", "As", "As", "As", "In", "In", "In", "In", "In", "As", "As", "As", "As", "As", "In", "In", "In", "In", "In", "As", "As", "As", "As", "As", "In", "In", "In", "In", "In", "As", "As", "As", "As", "As", "In", "In", "In", "In", "In", "As", "As", "As", "As", "As", "In", "In", "In", "In", "In", "As", "As", "As", "As", "As", "In", "In", "In", "In", "In", "As", "As", "As", "As", "As", "In", "In", "In", "In", "In", "As", "As", "As", "As", "As", "In", "In", "In", "In", "In", "As", "As", "As", "As", "As", "As", "Zr", "Zr", "Zr", "Zr", "Zr", "Zr", "Zr", "Zr", "Zr", "Zr", "Zr", "Zr", "Zr", "Zr", "Zr", "Zr", "Ag", "Ag", "Ag", "Ag", "Ag", "Ag", "Ag", "Ag", "Zr", "Zr", "Zr", "Zr", "Zr", "Zr", "Zr", "Zr", "Zr", "Zr", "Zr", "Zr", "Zr", "Zr", "Zr", "Zr", "Ag", "Ag", "Ag", "Ag", "Ag", "Ag", "Ag", "Ag"], "cartesian_positions_angstrom": [[-2.959, 6.421, -16.689], [-1.84, 3.107, -16.533], [0.251, 7.473, -16.524], [1.369, 4.165, -16.504], [-6.224, 5.354, -16.51], [-3.997, 9.596, -16.511], [-0.824, 10.66, -16.488], [3.554, 8.582, -16.498], [-4.014, 4.301, -14.683], [-0.856, 5.339, -14.638], [2.448, 6.369, -14.598], [-1.909, 8.452, -14.52], [-2.932, 11.781, -14.552], [-5.024, 7.449, -14.528], [1.357, 9.602, -14.547], [0.286, 2.068, -14.363], [1.362, 4.262, -13.636], [-1.951, 3.228, -13.566], [3.52, 8.496, -13.535], [-0.746, 10.722, -13.54], [-6.085, 5.3, -13.476], [0.269, 7.429, -13.444], [-4.044, 9.633, -13.403], [-2.385, 6.421, -11.917], [2.252, 6.485, -11.535], [-2.37, 10.726, -11.334], [-7.181, 6.465, -11.18], [-1.401, 2.203, -11.088], [-2.161, 8.457, -10.062], [-2.121, 4.495, -9.999], [-6.444, 8.676, -9.926], [2.172, 8.605, -9.924], [-6.505, 4.257, -9.863], [-0.036, 8.652, -8.446], [-4.258, 4.301, -8.423], [-4.268, 8.579, -8.416], [0.01, 4.421, -8.377], [4.294, 8.581, -8.297], [0.001, 10.788, -6.907], [-4.316, 6.445, -6.888], [-4.314, 10.722, -6.862], [-0.006, 2.191, -6.906], [0.002, 6.542, -6.862], [2.16, 6.478, -5.344], [-2.16, 2.16, -5.344], [-2.16, 6.478, -5.344], [-2.16, 10.797, -5.344], [-6.478, 6.478, -5.344], [2.16, 8.638, -3.818], [-2.16, 4.319, -3.818], [-2.16, 8.638, -3.818], [-6.478, 4.319, -3.818], [2.16, 4.319, -3.818], [-4.319, 8.638, -2.29], [0.0, 0.0, -2.29], [0.0, 4.319, -2.29], [0.0, 8.638, -2.29], [-4.319, 4.319, -2.29], [-4.319, 10.797, -0.764], [0.0, 2.16, -0.764], [0.0, 6.478, -0.764], [-4.319, 2.16, -0.764], [-4.319, 6.478, -0.764], [-2.16, 6.478, 0.764], [-2.16, 10.797, 0.764], [-6.478, 6.478, 0.764], [2.16, 6.478, 0.764], [-2.16, 2.16, 0.764], [-2.16, 8.638, 2.29], [-6.478, 4.319, 2.29], [2.16, 4.319, 2.29], [2.16, 8.638, 2.29], [-2.16, 4.319, 2.29], [0.0, 4.319, 3.818], [0.0, 8.638, 3.818], [-4.319, 4.319, 3.818], [-4.319, 8.638, 3.818], [4.319, 8.638, 3.818], [0.0, 6.478, 5.344], [-4.319, 2.16, 5.344], [-4.319, 6.478, 5.344], [-4.319, 10.797, 5.344], [0.0, 2.16, 5.344], [-6.499, 6.516, 6.817], [2.153, 6.506, 6.853], [-2.157, 2.178, 6.907], [-2.152, 6.492, 6.85], [-2.139, 10.769, 6.824], [-6.497, 4.325, 8.295], [2.03, 8.619, 8.44], [1.966, 4.317, 8.428], [-2.0, 4.394, 8.465], [-2.069, 8.646, 8.462], [-4.39, 8.573, 9.64], [-4.3, 4.516, 9.736], [-4.348, 12.69, 9.828], [-0.036, 8.008, 10.173], [0.029, 4.816, 10.305], [-3.99, 6.739, 11.652], [-5.23, 10.056, 11.795], [-7.354, 5.747, 11.806], [-1.913, 11.045, 11.867], [-2.965, 3.491, 11.957], [2.33, 8.968, 12.008], [-5.165, 4.625, 12.825], [1.138, 6.734, 12.805], [-6.297, 7.882, 12.841], [-4.105, 12.176, 12.839], [-2.959, 8.89, 12.876], [-1.805, 5.722, 12.895], [-0.808, 2.53, 12.95], [0.174, 9.954, 12.99], [-5.2, 9.989, 14.78], [-4.083, 6.788, 14.785], [-7.314, 5.718, 14.835], [-1.962, 11.095, 14.851], [-3.011, 3.585, 14.842], [2.367, 8.895, 14.855], [0.247, 4.642, 14.994], [-0.867, 7.816, 14.994], [-0.901, 2.414, 16.611], [-4.141, 12.159, 16.612], [-5.14, 4.666, 16.61], [0.263, 10.058, 16.597], [1.4, 6.8, 16.713], [-6.161, 7.847, 16.646], [-3.103, 8.928, 16.632], [-2.038, 5.681, 16.701], [-7.332, 5.689, 18.462], [-1.932, 11.102, 18.442], [-3.032, 3.521, 18.491], [2.382, 8.944, 18.508], [-5.165, 10.015, 18.494], [-4.105, 6.769, 18.518], [-0.853, 7.861, 18.454], [0.229, 4.608, 18.442], [-0.848, 2.479, 20.442], [-4.073, 12.162, 20.464], [-5.188, 4.591, 20.483], [0.195, 10.012, 20.471], [1.289, 6.756, 20.468], [-6.274, 7.868, 20.465], [-2.997, 8.953, 20.445], [-1.911, 5.683, 20.455], [-2.957, 3.5, 22.302], [2.4, 8.951, 22.197], [-7.393, 5.735, 22.253], [-1.978, 11.025, 22.367], [-0.885, 7.85, 22.322], [0.222, 4.6, 22.375], [-5.151, 10.014, 22.316], [-4.059, 6.834, 22.204]]}, "structure_relaxed_in_r2scan": {"lattice_angstrom": [[4.319, 8.638, 0.0], [-8.638, 4.319, 0.0], [-2.241, -1.799, 40.743]], "species": ["Zr", "Zr", "Zr", "Zr", "Zr", "Zr", "Zr", "Zr", "Zr", "Zr", "Zr", "Zr", "Zr", "Zr", "Zr", "Zr", "As", "As", "As", "As", "As", "As", "As", "In", "In", "In", "In", "In", "As", "As", "As", "As", "As", "In", "In", "In", "In", "In", "As", "As", "As", "As", "As", "In", "In", "In", "In", "In", "As", "As", "As", "As", "As", "In", "In", "In", "In", "In", "As", "As", "As", "As", "As", "In", "In", "In", "In", "In", "As", "As", "As", "As", "As", "In", "In", "In", "In", "In", "As", "As", "As", "As", "As", "In", "In", "In", "In", "In", "As", "As", "As", "As", "As", "In", "In", "In", "In", "In", "As", "As", "As", "As", "As", "As", "Zr", "Zr", "Zr", "Zr", "Zr", "Zr", "Zr", "Zr", "Zr", "Zr", "Zr", "Zr", "Zr", "Zr", "Zr", "Zr", "Ag", "Ag", "Ag", "Ag", "Ag", "Ag", "Ag", "Ag", "Zr", "Zr", "Zr", "Zr", "Zr", "Zr", "Zr", "Zr", "Zr", "Zr", "Zr", "Zr", "Zr", "Zr", "Zr", "Zr", "Ag", "Ag", "Ag", "Ag", "Ag", "Ag", "Ag", "Ag"], "cartesian_positions_angstrom": [[-2.984, 6.466, -16.734], [-1.863, 3.112, -16.561], [0.209, 7.52, -16.542], [1.354, 4.17, -16.553], [-6.248, 5.37, -16.53], [-3.996, 9.603, -16.56], [-0.859, 10.649, -16.522], [3.535, 8.607, -16.538], [-4.022, 4.323, -14.704], [-0.882, 5.36, -14.678], [2.433, 6.392, -14.697], [-1.953, 8.451, -14.47], [-2.962, 11.792, -14.571], [-5.03, 7.474, -14.537], [1.34, 9.619, -14.532], [0.272, 2.074, -14.409], [1.337, 4.295, -13.663], [-1.956, 3.255, -13.567], [3.497, 8.486, -13.512], [-0.77, 10.75, -13.546], [-6.091, 5.311, -13.473], [0.262, 7.435, -13.386], [-4.103, 9.666, -13.277], [-2.408, 6.449, -11.9], [2.225, 6.494, -11.547], [-2.317, 10.685, -11.336], [-7.184, 6.445, -11.23], [-1.383, 2.226, -11.143], [-2.138, 8.448, -10.001], [-2.131, 4.49, -9.98], [-6.445, 8.657, -9.95], [2.186, 8.63, -9.931], [-6.502, 4.243, -9.868], [-0.0, 8.65, -8.431], [-4.266, 4.294, -8.428], [-4.276, 8.591, -8.425], [0.016, 4.415, -8.401], [4.304, 8.581, -8.317], [0.004, 10.792, -6.883], [-4.322, 6.449, -6.88], [-4.318, 10.728, -6.851], [-0.001, 2.191, -6.895], [0.007, 6.529, -6.851], [2.16, 6.478, -5.344], [-2.16, 2.16, -5.344], [-2.16, 6.478, -5.344], [-2.16, 10.797, -5.344], [-6.478, 6.478, -5.344], [2.16, 8.638, -3.818], [-2.16, 4.319, -3.818], [-2.16, 8.638, -3.818], [-6.478, 4.319, -3.818], [2.16, 4.319, -3.818], [-4.319, 8.638, -2.29], [0.0, 0.0, -2.29], [0.0, 4.319, -2.29], [0.0, 8.638, -2.29], [-4.319, 4.319, -2.29], [-4.319, 10.797, -0.764], [0.0, 2.16, -0.764], [0.0, 6.478, -0.764], [-4.319, 2.16, -0.764], [-4.319, 6.478, -0.764], [-2.16, 6.478, 0.764], [-2.16, 10.797, 0.764], [-6.478, 6.478, 0.764], [2.16, 6.478, 0.764], [-2.16, 2.16, 0.764], [-2.16, 8.638, 2.29], [-6.478, 4.319, 2.29], [2.16, 4.319, 2.29], [2.16, 8.638, 2.29], [-2.16, 4.319, 2.29], [0.0, 4.319, 3.818], [0.0, 8.638, 3.818], [-4.319, 4.319, 3.818], [-4.319, 8.638, 3.818], [4.319, 8.638, 3.818], [0.0, 6.478, 5.344], [-4.319, 2.16, 5.344], [-4.319, 6.478, 5.344], [-4.319, 10.797, 5.344], [0.0, 2.16, 5.344], [-6.488, 6.527, 6.832], [2.149, 6.521, 6.864], [-2.162, 2.178, 6.905], [-2.153, 6.53, 6.88], [-2.127, 10.796, 6.854], [-6.428, 4.362, 8.302], [2.037, 8.642, 8.407], [1.969, 4.334, 8.41], [-1.921, 4.383, 8.426], [-2.056, 8.677, 8.493], [-4.4, 8.591, 9.671], [-4.2, 4.523, 9.702], [-4.319, 12.537, 9.766], [-0.002, 7.907, 10.152], [0.074, 4.762, 10.348], [-4.015, 6.699, 11.612], [-5.304, 9.996, 11.822], [-7.365, 5.771, 11.751], [-1.898, 11.01, 11.81], [-3.017, 3.499, 11.972], [2.236, 8.958, 11.991], [-5.226, 4.62, 12.869], [1.101, 6.706, 12.859], [-6.349, 7.864, 12.906], [-4.129, 12.166, 12.664], [-2.977, 8.874, 12.841], [-1.789, 5.739, 12.859], [-0.84, 2.522, 12.926], [0.136, 9.949, 13.087], [-5.207, 9.976, 14.803], [-4.091, 6.781, 14.822], [-7.375, 5.674, 14.843], [-2.068, 11.084, 14.878], [-3.026, 3.615, 14.875], [2.37, 8.851, 14.87], [0.202, 4.63, 15.057], [-0.934, 7.796, 15.033], [-0.928, 2.371, 16.643], [-4.167, 12.154, 16.762], [-5.204, 4.646, 16.644], [0.216, 10.059, 16.562], [1.357, 6.794, 16.752], [-6.2, 7.797, 16.678], [-3.121, 8.918, 16.758], [-2.068, 5.688, 16.818], [-7.372, 5.689, 18.516], [-1.933, 11.091, 18.474], [-3.067, 3.494, 18.528], [2.322, 8.947, 18.567], [-5.223, 9.997, 18.529], [-4.154, 6.752, 18.579], [-0.866, 7.871, 18.521], [0.192, 4.587, 18.485], [-0.89, 2.478, 20.535], [-4.097, 12.146, 20.528], [-5.219, 4.567, 20.556], [0.159, 10.025, 20.579], [1.248, 6.736, 20.55], [-6.328, 7.862, 20.561], [-3.026, 8.965, 20.518], [-1.94, 5.659, 20.527], [-2.997, 3.509, 22.423], [2.363, 8.907, 22.255], [-7.432, 5.701, 22.32], [-2.022, 11.015, 22.499], [-0.917, 7.828, 22.381], [0.176, 4.612, 22.52], [-5.193, 10.02, 22.387], [-4.084, 6.817, 22.214]]}}, {"contact_face": "(101)", "contact_strains_percent": [-2.0, -6.3], "area_angstrom2": 74.6, "formula": "Ag16As40In32Zr39", "electron_barrier_eV": -0.25, "hole_barrier_eV": 0.5, "interface_energy_J_per_m2": -0.88, "rough_electron_barriers_at_the_semiconductors_upper_and_lower_faces_from_the_field_in_its_middle_eV": [-0.37, -0.14], "k_mesh": [4, 2, 1], "largest_force_eV_per_angstrom": 0.099, "relaxation_settled": true, "thickest_mixed_layer_angstrom": 4.1, "contact_atoms": 55, "contact_atoms_over_3.6_angstrom_from_the_semiconductors": 26, "structure_from_the_learned_potential": {"lattice_angstrom": [[4.319, 4.319, 0.0], [-8.638, 8.638, 0.0], [-0.263, 2.713, 41.926]], "species": ["Zr", "Zr", "Zr", "Zr", "Ag", "Ag", "Ag", "Ag", "As", "Zr", "Zr", "Zr", "As", "Zr", "Zr", "In", "Zr", "As", "As", "As", "As", "Zr", "Zr", "In", "As", "In", "In", "As", "As", "As", "In", "In", "In", "In", "As", "As", "As", "As", "In", "In", "In", "In", "As", "As", "As", "As", "In", "In", "In", "In", "As", "As", "As", "As", "In", "In", "In", "In", "As", "As", "As", "As", "In", "In", "In", "In", "As", "As", "As", "As", "In", "In", "In", "In", "As", "As", "As", "As", "In", "In", "In", "Zr", "In", "As", "As", "As", "Zr", "Zr", "Zr", "As", "As", "Zr", "Zr", "Zr", "As", "Ag", "Ag", "Ag", "Ag", "Zr", "Zr", "Zr", "Zr", "Zr", "Zr", "Zr", "Zr", "Ag", "Ag", "Ag", "Ag", "Zr", "Zr", "Zr", "Zr", "Zr", "Zr", "Zr", "Zr", "Ag", "Ag", "Ag", "Ag", "Zr", "Zr", "Zr", "Zr"], "cartesian_positions_angstrom": [[-2.669, 4.723, -17.883], [-0.433, 6.858, -17.845], [-7.74, 7.696, -17.991], [-5.645, 9.959, -17.816], [-3.257, 7.567, -17.458], [2.311, 4.203, -17.175], [-5.546, 5.408, -17.585], [0.171, 1.9, -17.157], [-0.44, 4.518, -16.358], [-5.312, 7.404, -15.481], [2.015, 6.751, -15.51], [-3.138, 9.562, -15.32], [-5.914, 10.221, -15.129], [-4.203, 12.656, -15.18], [-1.886, 6.114, -14.584], [-4.464, 4.396, -15.162], [1.004, 3.502, -14.29], [-0.984, 1.154, -13.46], [-3.689, 7.825, -13.326], [-7.006, 7.065, -13.42], [0.296, 6.442, -13.126], [-5.956, 9.344, -12.523], [-1.773, 3.365, -12.266], [-2.172, 6.469, -11.458], [0.929, 2.84, -11.744], [-3.469, 10.625, -10.962], [2.194, 4.971, -10.565], [-6.493, 8.53, -9.984], [-2.148, 8.557, -9.888], [-2.194, 4.24, -9.848], [0.116, 4.333, -8.452], [-0.077, 0.04, -8.486], [-4.363, 8.525, -8.36], [-0.055, 8.619, -8.324], [0.005, 2.176, -6.91], [0.015, 6.446, -6.862], [-4.324, 6.429, -6.816], [-4.335, 10.799, -6.934], [-6.478, 6.478, -5.344], [2.16, 2.16, -5.344], [-2.16, 2.16, -5.344], [-2.16, 6.478, -5.344], [-6.478, 8.638, -3.818], [2.16, 4.319, -3.818], [-2.16, 4.319, -3.818], [-2.16, 8.638, -3.818], [-4.319, 4.319, -2.29], [-4.319, 8.638, -2.29], [4.319, 4.319, -2.29], [0.0, 4.319, -2.29], [-4.319, 6.478, -0.764], [-4.319, 10.797, -0.764], [0.0, 2.16, -0.764], [0.0, 6.478, -0.764], [-2.16, 2.16, 0.764], [-2.16, 6.478, 0.764], [-6.478, 6.478, 0.764], [2.16, 2.16, 0.764], [-2.16, 4.319, 2.29], [-2.16, 8.638, 2.29], [-6.478, 8.638, 2.29], [2.16, 4.319, 2.29], [4.319, 4.319, 3.818], [0.0, 4.319, 3.818], [0.0, 8.638, 3.818], [-4.319, 8.638, 3.818], [0.0, 2.16, 5.344], [0.0, 6.478, 5.344], [-4.319, 6.478, 5.344], [-4.319, 10.797, 5.344], [-6.477, 6.502, 6.908], [2.177, 2.144, 6.864], [2.147, 6.527, 6.773], [-2.162, 6.554, 6.902], [2.008, 4.37, 8.256], [-2.028, 4.294, 8.343], [-6.382, 8.64, 8.576], [-2.411, 8.695, 8.54], [-0.318, 0.7, 9.785], [-0.002, 8.525, 9.537], [0.046, 3.832, 10.024], [-4.374, 8.91, 10.504], [-6.976, 7.13, 10.873], [-5.58, 11.307, 11.393], [-0.024, 6.398, 11.15], [-3.771, 6.229, 11.218], [0.768, 1.709, 12.411], [1.8, 5.065, 12.616], [-5.142, 7.361, 13.212], [-1.383, 3.312, 12.811], [-2.587, 9.054, 13.386], [0.362, 8.394, 13.011], [-1.77, 6.195, 13.14], [-4.263, 11.171, 13.724], [-6.64, 9.056, 14.55], [1.632, 3.123, 15.007], [-1.348, 8.073, 15.478], [-3.59, 5.893, 15.38], [3.654, 5.126, 15.032], [-2.099, 10.968, 16.009], [-4.263, 8.788, 16.009], [0.854, 5.88, 15.616], [-1.238, 3.668, 15.54], [0.636, 8.252, 17.506], [-7.158, 9.55, 17.218], [-1.553, 6.079, 17.487], [-4.901, 11.608, 17.178], [2.963, 5.922, 17.764], [-4.386, 6.772, 18.178], [0.81, 3.768, 17.76], [-2.233, 8.937, 18.184], [-2.724, 11.598, 19.389], [-1.478, 3.878, 19.671], [-4.886, 9.433, 19.4], [0.658, 6.052, 19.659], [-0.102, 8.975, 20.478], [0.818, 1.579, 20.235], [-2.272, 6.817, 20.466], [2.964, 3.746, 20.152], [2.732, 6.102, 21.977], [-4.859, 7.233, 21.775], [0.633, 3.994, 21.986], [-2.676, 9.395, 21.799], [-3.424, 12.256, 22.299], [-2.257, 4.665, 22.703], [-5.54, 10.133, 22.337], [-0.121, 6.824, 22.72]]}, "structure_relaxed_in_r2scan": {"lattice_angstrom": [[4.319, 4.319, 0.0], [-8.638, 8.638, 0.0], [-0.193, 2.678, 42.012]], "species": ["Zr", "Zr", "Zr", "Zr", "Ag", "Ag", "Ag", "Ag", "As", "Zr", "Zr", "Zr", "As", "Zr", "Zr", "In", "Zr", "As", "As", "As", "As", "Zr", "Zr", "In", "As", "In", "In", "As", "As", "As", "In", "In", "In", "In", "As", "As", "As", "As", "In", "In", "In", "In", "As", "As", "As", "As", "In", "In", "In", "In", "As", "As", "As", "As", "In", "In", "In", "In", "As", "As", "As", "As", "In", "In", "In", "In", "As", "As", "As", "As", "In", "In", "In", "In", "As", "As", "As", "As", "In", "In", "In", "Zr", "In", "As", "As", "As", "Zr", "Zr", "Zr", "As", "As", "Zr", "Zr", "Zr", "As", "Ag", "Ag", "Ag", "Ag", "Zr", "Zr", "Zr", "Zr", "Zr", "Zr", "Zr", "Zr", "Ag", "Ag", "Ag", "Ag", "Zr", "Zr", "Zr", "Zr", "Zr", "Zr", "Zr", "Zr", "Ag", "Ag", "Ag", "Ag", "Zr", "Zr", "Zr", "Zr"], "cartesian_positions_angstrom": [[-2.655, 4.68, -17.909], [-0.426, 6.843, -17.858], [-7.771, 7.683, -17.921], [-5.697, 9.928, -17.868], [-3.252, 7.549, -17.458], [2.26, 4.249, -17.219], [-5.529, 5.404, -17.597], [0.095, 1.939, -17.225], [-0.47, 4.523, -16.339], [-5.311, 7.417, -15.502], [2.058, 6.744, -15.424], [-3.124, 9.599, -15.341], [-5.862, 10.276, -15.171], [-4.162, 12.722, -15.154], [-1.896, 6.147, -14.572], [-4.443, 4.403, -15.15], [0.965, 3.474, -14.317], [-0.91, 1.144, -13.344], [-3.651, 7.881, -13.333], [-6.958, 7.065, -13.388], [0.366, 6.365, -13.187], [-5.888, 9.378, -12.571], [-1.792, 3.411, -12.276], [-2.174, 6.432, -11.47], [0.889, 2.832, -11.772], [-3.498, 10.69, -10.884], [2.22, 4.895, -10.453], [-6.383, 8.55, -10.011], [-2.116, 8.541, -9.923], [-2.23, 4.099, -9.829], [0.093, 4.348, -8.482], [0.044, 0.098, -8.548], [-4.296, 8.528, -8.369], [-0.072, 8.59, -8.299], [0.013, 2.19, -6.897], [-0.004, 6.432, -6.826], [-4.32, 6.431, -6.818], [-4.324, 10.83, -6.955], [-6.478, 6.478, -5.344], [2.16, 2.16, -5.344], [-2.16, 2.16, -5.344], [-2.16, 6.478, -5.344], [-6.478, 8.638, -3.818], [2.16, 4.319, -3.818], [-2.16, 4.319, -3.818], [-2.16, 8.638, -3.818], [-4.319, 4.319, -2.29], [-4.319, 8.638, -2.29], [4.319, 4.319, -2.29], [0.0, 4.319, -2.29], [-4.319, 6.478, -0.764], [-4.319, 10.797, -0.764], [0.0, 2.16, -0.764], [0.0, 6.478, -0.764], [-2.16, 2.16, 0.764], [-2.16, 6.478, 0.764], [-6.478, 6.478, 0.764], [2.16, 2.16, 0.764], [-2.16, 4.319, 2.29], [-2.16, 8.638, 2.29], [-6.478, 8.638, 2.29], [2.16, 4.319, 2.29], [4.319, 4.319, 3.818], [0.0, 4.319, 3.818], [0.0, 8.638, 3.818], [-4.319, 8.638, 3.818], [0.0, 2.16, 5.344], [0.0, 6.478, 5.344], [-4.319, 6.478, 5.344], [-4.319, 10.797, 5.344], [-6.474, 6.493, 6.929], [2.181, 2.148, 6.862], [2.142, 6.542, 6.786], [-2.162, 6.564, 6.923], [2.018, 4.367, 8.232], [-2.028, 4.307, 8.369], [-6.401, 8.64, 8.573], [-2.416, 8.709, 8.569], [-0.329, 0.69, 9.776], [-0.004, 8.533, 9.591], [0.077, 3.791, 10.024], [-4.415, 8.958, 10.529], [-7.087, 7.2, 10.938], [-5.648, 11.343, 11.406], [-0.021, 6.358, 11.182], [-3.755, 6.284, 11.221], [0.766, 1.571, 12.419], [1.772, 4.985, 12.649], [-5.192, 7.41, 13.206], [-1.38, 3.261, 12.847], [-2.602, 9.067, 13.418], [0.365, 8.44, 12.969], [-1.79, 6.223, 13.142], [-4.325, 11.118, 13.757], [-6.628, 9.094, 14.602], [1.595, 3.122, 15.072], [-1.305, 8.09, 15.491], [-3.584, 5.896, 15.379], [3.659, 5.124, 15.078], [-2.102, 10.952, 15.989], [-4.239, 8.772, 15.993], [0.863, 5.956, 15.59], [-1.218, 3.741, 15.573], [0.703, 8.223, 17.547], [-7.135, 9.542, 17.297], [-1.472, 6.069, 17.534], [-4.899, 11.616, 17.254], [2.978, 5.916, 17.793], [-4.363, 6.757, 18.153], [0.851, 3.786, 17.802], [-2.218, 8.936, 18.169], [-2.689, 11.576, 19.454], [-1.453, 3.883, 19.697], [-4.853, 9.413, 19.459], [0.709, 6.028, 19.745], [-0.097, 8.963, 20.462], [0.849, 1.553, 20.256], [-2.252, 6.811, 20.451], [3.029, 3.69, 20.212], [2.784, 6.072, 22.068], [-4.795, 7.18, 21.843], [0.657, 3.922, 22.052], [-2.632, 9.364, 21.877], [-3.383, 12.246, 22.368], [-2.272, 4.658, 22.671], [-5.522, 10.102, 22.386], [-0.119, 6.814, 22.713]]}}, {"contact_face": "(001)", "contact_strains_percent": [-6.3, -6.3], "area_angstrom2": 37.3, "formula": "Ag8As17In14Zr22", "electron_barrier_eV": -0.63, "hole_barrier_eV": 0.88, "interface_energy_J_per_m2": -0.8, "rough_electron_barriers_at_the_semiconductors_upper_and_lower_faces_from_the_field_in_its_middle_eV": [-0.83, -0.42], "depth_of_the_deepest_atom_whose_bonding_differs_from_the_bulks_angstrom": 4.5, "k_mesh": [4, 4, 1], "largest_force_eV_per_angstrom": 0.094, "relaxation_settled": true, "thickest_mixed_layer_angstrom": 2.9, "contact_atoms": 30, "contact_atoms_over_3.6_angstrom_from_the_semiconductors": 16, "structure_from_the_learned_potential": {"lattice_angstrom": [[4.319, 4.319, 0.0], [-4.319, 4.319, 0.0], [0.107, 1.828, 38.904]], "species": ["Zr", "Zr", "Zr", "Zr", "As", "As", "Zr", "Zr", "As", "Zr", "In", "In", "As", "As", "In", "In", "As", "As", "In", "In", "As", "As", "In", "In", "As", "As", "In", "In", "As", "As", "In", "In", "As", "As", "Zr", "In", "In", "Zr", "Zr", "As", "As", "Zr", "Zr", "Zr", "Zr", "Ag", "Ag", "Ag", "Ag", "Zr", "Zr", "Zr", "Zr", "Zr", "Zr", "Zr", "Zr", "Ag", "Ag", "Ag", "Ag"], "cartesian_positions_angstrom": [[-2.249, 6.775, -13.602], [-0.09, 8.954, -13.277], [-0.09, 4.63, -13.262], [2.068, 6.801, -12.884], [2.081, 4.289, -11.625], [-2.259, 4.984, -11.535], [-0.423, 6.799, -10.69], [0.262, 2.512, -10.668], [-2.247, 2.624, -9.832], [-2.296, 5.073, -8.721], [3.406, 4.603, -8.501], [0.646, 4.634, -8.423], [0.083, 2.334, -6.991], [-0.08, 6.748, -6.945], [-2.16, 2.16, -5.344], [2.16, 2.16, -5.344], [-2.16, 4.319, -3.818], [2.16, 4.319, -3.818], [4.319, 4.319, -2.29], [0.0, 4.319, -2.29], [0.0, 2.16, -0.764], [0.0, 6.478, -0.764], [-2.16, 2.16, 0.764], [2.16, 2.16, 0.764], [-2.16, 4.319, 2.29], [2.16, 4.319, 2.29], [4.319, 4.319, 3.818], [0.0, 4.319, 3.818], [0.0, 2.16, 5.344], [0.0, 6.478, 5.344], [2.158, 6.488, 6.872], [-2.159, 6.488, 6.81], [-2.155, 4.359, 8.451], [2.166, 4.294, 8.453], [2.161, 2.174, 10.124], [-0.005, 4.32, 10.183], [0.011, 8.636, 10.183], [-0.053, 2.151, 12.416], [0.071, 6.467, 12.416], [2.17, 4.274, 12.847], [-2.15, 4.336, 12.85], [2.168, 6.461, 14.744], [-2.149, 6.461, 14.752], [0.012, 8.622, 14.779], [0.008, 4.303, 14.779], [-2.149, 4.306, 16.933], [0.008, 2.148, 16.897], [0.016, 6.466, 16.898], [2.17, 4.305, 16.914], [0.027, 4.302, 19.075], [-2.15, 6.479, 19.064], [2.169, 6.446, 19.072], [-0.008, 8.623, 19.075], [-2.147, 4.302, 21.253], [0.014, 2.139, 21.338], [0.01, 6.459, 21.335], [2.172, 4.297, 21.383], [0.13, 8.618, 23.506], [2.175, 6.562, 23.482], [-2.14, 6.343, 23.488], [-0.094, 4.305, 23.503]]}, "structure_relaxed_in_r2scan": {"lattice_angstrom": [[4.319, 4.319, 0.0], [-4.319, 4.319, 0.0], [0.113, 1.809, 39.001]], "species": ["Zr", "Zr", "Zr", "Zr", "As", "As", "Zr", "Zr", "As", "Zr", "In", "In", "As", "As", "In", "In", "As", "As", "In", "In", "As", "As", "In", "In", "As", "As", "In", "In", "As", "As", "In", "In", "As", "As", "Zr", "In", "In", "Zr", "Zr", "As", "As", "Zr", "Zr", "Zr", "Zr", "Ag", "Ag", "Ag", "Ag", "Zr", "Zr", "Zr", "Zr", "Zr", "Zr", "Zr", "Zr", "Ag", "Ag", "Ag", "Ag"], "cartesian_positions_angstrom": [[-2.25, 6.792, -13.63], [-0.12, 8.996, -13.29], [-0.071, 4.662, -13.233], [2.054, 6.853, -12.918], [2.098, 4.355, -11.617], [-2.292, 4.966, -11.538], [-0.44, 6.788, -10.666], [0.283, 2.582, -10.629], [-2.256, 2.655, -9.885], [-2.364, 5.085, -8.748], [3.317, 4.55, -8.5], [0.576, 4.615, -8.329], [0.073, 2.281, -6.966], [-0.062, 6.768, -6.894], [-2.16, 2.16, -5.344], [2.16, 2.16, -5.344], [-2.16, 4.319, -3.818], [2.16, 4.319, -3.818], [4.319, 4.319, -2.29], [0.0, 4.319, -2.29], [0.0, 2.16, -0.764], [0.0, 6.478, -0.764], [-2.16, 2.16, 0.764], [2.16, 2.16, 0.764], [-2.16, 4.319, 2.29], [2.16, 4.319, 2.29], [4.319, 4.319, 3.818], [0.0, 4.319, 3.818], [0.0, 2.16, 5.344], [0.0, 6.478, 5.344], [2.16, 6.478, 6.901], [-2.159, 6.483, 6.837], [-2.15, 4.352, 8.45], [2.169, 4.288, 8.455], [2.17, 2.158, 10.224], [0.006, 4.311, 10.161], [0.014, 8.632, 10.161], [-0.106, 2.149, 12.338], [0.133, 6.469, 12.338], [2.173, 4.26, 12.775], [-2.146, 4.363, 12.762], [2.175, 6.471, 14.66], [-2.145, 6.472, 14.656], [0.02, 8.631, 14.669], [0.01, 4.312, 14.669], [-2.143, 4.314, 16.837], [0.016, 2.15, 16.856], [0.016, 6.468, 16.856], [2.176, 4.304, 16.841], [0.031, 4.304, 19.069], [-2.144, 6.479, 19.065], [2.178, 6.452, 19.059], [0.002, 8.627, 19.067], [-2.143, 4.31, 21.2], [0.018, 2.149, 21.291], [0.016, 6.467, 21.281], [2.177, 4.302, 21.323], [0.13, 8.621, 23.551], [2.173, 6.566, 23.532], [-2.132, 6.366, 23.55], [-0.092, 4.32, 23.555]]}}], "notes_on_the_results": {"notes": ["in cells 1, 2, 3 and 4 the two interfaces together are rich in the semiconductor's anions, as the search could choose among a face's endings and add atoms; a real contact with fewer to draw on could have another barrier", "at electron barriers under 0.11 eV the Fermi level is inside r²SCAN's own conduction band, whose electrons may hold the barrier up", "in 3 of its 4 cells the two crystals have mixed, so the interface isn't abrupt: the barrier there is that of the mixed layer found, and not of the contact's own crystal and face, and the interface energy includes the heat of that reaction, as far as this thin cell and short search let it go", "the search could add or remove atoms at the chemical potentials given, as if from a reservoir, and the interface energy includes what that gained; had the two crystals been their only source, with pure elements left over, the same cells would give −0.44 J/m², or less if those elements reacted in turn"]}, "run_times": ["structure search with the learned potential PET-MAD, 4 runs (61 to 152 atoms): 320 to 813 s each on 16 vCPUs (AMD EPYC).", "r²SCAN relaxation in our DFT code, 4 runs (61 to 152 atoms): 57 to 440 s each on 16 vCPUs (AMD EPYC).", "r²SCAN single point in our DFT code (148 atoms): 616 s on 60 vCPUs (AMD EPYC).", "r²SCAN single point in our DFT code (152 atoms): 238 s on 60 vCPUs (AMD EPYC).", "r²SCAN single point in our DFT code, 2 runs (61 to 127 atoms): 44 to 122 s each on 16 vCPUs (AMD EPYC)."]}